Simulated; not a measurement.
{"material": "amorphous Zn₀.₈La₀.₂O₁.₁ on GaN", "family": "amorphous insulators on GaN and silicon carbide", "design": {"channel": "GaN", "host": "Zn", "guest": "La", "share": 0.2, "nitrogen": 0}, "what": "one cell of amorphous Zn₀.₈La₀.₂O₁.₁", "formula": "La12Zn48O66", "method": "Quenched from the melt with the learned potential PET-MAD, which also gave the vibrations, and relaxed with its cell in r²SCAN (our DFT code). The gap with vibrations is from one snapshot, so its difference from the gap at rest is noisy. A gap is at Γ. It passes over one filled level for every 20 anions, and up to as many empty ones that are spread over fewer than ten atoms. The optical permittivity is from r²SCAN in VASP.", "check_against_measurements": {"summary": "Barriers for holes were compared with 18 photoemission values from three groups, mostly of simple oxides on GaN. A change of insulator within one group's values was 0.63 eV off, against 1.03 eV for predicting no change, but among the metal oxides alone it was hardly better than predicting no change. Barriers for electrons failed the same check (1.6 eV off, no better than no change), and oxynitrides, the interface's own dipole and the other properties are unchecked.", "properties": {"barrier for holes": {"bar": "missed, with an error in a change of 0.63 eV, where 0.5 was allowed and predicting no change gives 1.03", "least_change_taken_as_resolved": "0.65 eV"}}, "failed": {"barrier for electrons": "an error in a change of 1.63 eV, against a bar of 0.50 and 1.60 for predicting no change"}}, "known_limit": "Against 12 measured cases on GaN and SiC, ten of this method's conduction edges were within about 0.8 eV, as often high as low. MgO's was about 3 eV too low, and that of an oxide of Al and Ti 1.5 eV too high. So a change in the barrier for electrons between insulators was no better than predicting none.", "caveats": ["By our own rule, a cell is partly crystallised if its cations' strongest Bragg peak is over half a perfect crystal's. Glassy ones have 0.15 to 0.4 of it, and some lie between.", "The hybrid's gaps of these glasses can miss those of real films by about 2 eV either way. Silica's is 9.9 eV against a measured 8.9 (Afanas'ev and Stesmans, 2000), and MgO's barriers on GaN are 2.3 eV for holes and 0.1 for electrons, against a measured 1.2 and 2.8 (Supardan and colleagues, 2019)."], "quench_ps": 15.9, "partly_crystallised": false, "density_g_cm3": 5.697, "optical_permittivity_zz": 4.168, "gap_ev": {"r2scan": 1.955, "hse06": 3.082, "dielectric_dependent_pbe0": 3.713, "dielectric_dependent_pbe0_with_vibrations": 3.634}, "cations": {"La": {"anions_around": 6.583, "median_bond_angstrom": 2.479}, "Zn": {"anions_around": 3.958, "median_bond_angstrom": 1.974}}, "largest_force_left_ev_angstrom": 0.02, "structure_from_learned_potential": {"lattice_angstrom": [[11.971, 0.0, 0.0], [0.0, 11.971, 0.0], [0.0, 0.0, 11.971]], "sites_fractional": [["Zn", 0.9011, 0.5442, 0.258], ["O", 0.6589, 0.4578, 0.9869], ["Zn", 0.6295, 0.489, 0.2699], ["O", 0.3369, 0.4351, 0.5539], ["Zn", 0.5187, 0.9571, 0.2785], ["Zn", 0.9897, 0.1475, 0.6414], ["Zn", 0.7327, 0.7484, 0.5963], ["Zn", 0.5559, 0.5801, 0.0371], ["La", 0.054, 0.5705, 0.9649], ["O", 0.8082, 0.1805, 0.8755], ["O", 0.3174, 0.1784, 0.6421], ["O", 0.3204, 0.527, 0.2729], ["Zn", 0.4813, 0.8252, 0.581], ["La", 0.2341, 0.9563, 0.5429], ["O", 0.5336, 0.3199, 0.7419], ["La", 0.7932, 0.4518, 0.4885], ["O", 0.7751, 0.8802, 0.872], ["Zn", 0.6589, 0.9368, 0.4443], ["O", 0.0459, 0.276, 0.7228], ["La", 0.7788, 0.0158, 0.7257], ["O", 0.2467, 0.8223, 0.3681], ["O", 0.7883, 0.7845, 0.0966], ["O", 0.052, 0.7486, 0.7984], ["Zn", 0.6633, 0.7681, 0.8479], ["O", 0.42, 0.4629, 0.0402], ["O", 0.8806, 0.0324, 0.0749], ["La", 0.1405, 0.4408, 0.3017], ["O", 0.0807, 0.1781, 0.9813], ["O", 0.4245, 0.6732, 0.526], ["O", 0.0888, 0.2277, 0.2495], ["O", 0.0439, 0.6267, 0.2771], ["Zn", 0.4413, 0.7885, 0.0434], ["Zn", 0.8002, 0.6559, 0.0119], ["O", 0.3815, 0.095, 0.8513], ["O", 0.4034, 0.2802, 0.3779], ["O", 0.7979, 0.6481, 0.8522], ["La", 0.9225, 0.9032, 0.4666], ["Zn", 0.2456, 0.9544, 0.2765], ["O", 0.1557, 0.3096, 0.4616], ["O", 0.0477, 0.0624, 0.5205], ["O", 0.6384, 0.0353, 0.0262], ["O", 0.3055, 0.2061, 0.117], ["Zn", 0.3044, 0.2581, 0.5093], ["O", 0.1679, 0.5634, 0.4626], ["Zn", 0.2873, 0.6026, 0.5708], ["Zn", 0.037, 0.6808, 0.6361], ["O", 0.0673, 0.753, 0.0401], ["Zn", 0.9347, 0.28, 0.2704], ["Zn", 0.1269, 0.7082, 0.3992], ["O", 0.9489, 0.8624, 0.2777], ["Zn", 0.1022, 0.1647, 0.4015], ["O", 0.5661, 0.6119, 0.193], ["Zn", 0.3568, 0.4901, 0.8811], ["O", 0.3427, 0.7683, 0.7477], ["Zn", 0.4384, 0.4131, 0.6644], ["Zn", 0.8846, 0.3053, 0.7922], ["Zn", 0.5466, 0.3591, 0.0826], ["Zn", 0.0171, 0.3189, 0.0331], ["O", 0.8537, 0.1578, 0.3342], ["O", 0.6112, 0.1158, 0.743], ["O", 0.5516, 0.4756, 0.42], ["O", 0.9764, 0.0407, 0.7851], ["O", 0.1963, 0.9763, 0.739], ["Zn", 0.391, 0.4496, 0.3934], ["Zn", 0.3401, 0.9225, 0.8011], ["O", 0.5215, 0.829, 0.1779], ["O", 0.5398, 0.7087, 0.9378], ["Zn", 0.0612, 0.9071, 0.7766], ["Zn", 0.9893, 0.9661, 0.1652], ["O", 0.4098, 0.9562, 0.6351], ["O", 0.0798, 0.7975, 0.5329], ["O", 0.8388, 0.2076, 0.6333], ["Zn", 0.4371, 0.2538, 0.8557], ["Zn", 0.8891, 0.7787, 0.8076], ["O", 0.6732, 0.9948, 0.2867], ["Zn", 0.2065, 0.8331, 0.0549], ["Zn", 0.9373, 0.1056, 0.9397], ["Zn", 0.6197, 0.4371, 0.8284], ["O", 0.9379, 0.5454, 0.6212], ["O", 0.8736, 0.2968, 0.1184], ["O", 0.754, 0.7963, 0.4431], ["O", 0.2446, 0.0817, 0.3874], ["Zn", 0.1508, 0.1406, 0.1259], ["O", 0.1778, 0.5869, 0.6922], ["O", 0.89, 0.5533, 0.0947], ["La", 0.4372, 0.0559, 0.0379], ["Zn", 0.5559, 0.5875, 0.5391], ["O", 0.5351, 0.2338, 0.9846], ["Zn", 0.3102, 0.568, 0.1065], ["Zn", 0.8133, 0.4165, 0.0247], ["O", 0.9404, 0.4093, 0.9122], ["O", 0.2964, 0.3359, 0.8741], ["Zn", 0.5638, 0.3008, 0.3844], ["Zn", 0.2199, 0.6928, 0.8085], ["O", 0.7014, 0.5873, 0.5972], ["O", 0.7518, 0.3973, 0.7374], ["O", 0.7603, 0.5668, 0.3305], ["O", 0.1406, 0.4272, 0.0851], ["O", 0.5186, 0.8598, 0.4191], ["O", 0.6737, 0.282, 0.4962], ["O", 0.3361, 0.8941, 0.9698], ["O", 0.3893, 0.0251, 0.2261], ["Zn", 0.8132, 0.5469, 0.7273], ["La", 0.6972, 0.7603, 0.2602], ["La", 0.4032, 0.7158, 0.3083], ["O", 0.6177, 0.3278, 0.2271], ["Zn", 0.672, 0.258, 0.6651], ["O", 0.3119, 0.7259, 0.1314], ["Zn", 0.654, 0.1523, 0.9064], ["O", 0.8644, 0.8273, 0.6548], ["O", 0.5987, 0.7809, 0.6955], ["O", 0.2459, 0.5931, 0.936], ["O", 0.1503, 0.9752, 0.1453], ["O", 0.76, 0.0156, 0.5324], ["La", 0.7389, 0.1449, 0.1772], ["La", 0.1919, 0.1662, 0.806], ["O", 0.4799, 0.5287, 0.7799], ["Zn", 0.4751, 0.6896, 0.7789], ["La", 0.1046, 0.4276, 0.6078], ["Zn", 0.7582, 0.926, 0.0266], ["Zn", 0.791, 0.1652, 0.4783], ["Zn", 0.0017, 0.7467, 0.1816], ["Zn", 0.3381, 0.1727, 0.2781], ["Zn", 0.4563, 0.0995, 0.6919], ["Zn", 0.2748, 0.3425, 0.0393], ["O", 0.9438, 0.4161, 0.3591]]}, "structure_after_r2scan": {"lattice_angstrom": [[11.988, -0.13, -0.019], [-0.13, 12.095, 0.051], [-0.019, 0.051, 11.785]], "sites_fractional": [["Zn", 0.8985, 0.5476, 0.2594], ["O", 0.6566, 0.4571, 0.9862], ["Zn", 0.6262, 0.4869, 0.2707], ["O", 0.3305, 0.4338, 0.5533], ["Zn", 0.5206, 0.9552, 0.28], ["Zn", 0.9911, 0.1486, 0.6423], ["Zn", 0.7326, 0.7484, 0.5974], ["Zn", 0.5553, 0.5765, 0.0359], ["La", 0.0554, 0.5736, 0.9682], ["O", 0.811, 0.1778, 0.8756], ["O", 0.3146, 0.1685, 0.6352], ["O", 0.321, 0.5248, 0.2722], ["Zn", 0.4775, 0.8234, 0.5816], ["La", 0.2362, 0.9634, 0.5423], ["O", 0.5303, 0.3168, 0.7392], ["La", 0.7888, 0.4541, 0.4905], ["O", 0.777, 0.8752, 0.8795], ["Zn", 0.6627, 0.9358, 0.4465], ["O", 0.0523, 0.2749, 0.7233], ["La", 0.7794, 0.0148, 0.7307], ["O", 0.2491, 0.8273, 0.3679], ["O", 0.8058, 0.7834, 0.1087], ["O", 0.0511, 0.745, 0.7956], ["Zn", 0.6625, 0.7673, 0.8474], ["O", 0.4191, 0.4591, 0.0396], ["O", 0.884, 0.0341, 0.0792], ["La", 0.1373, 0.449, 0.2998], ["O", 0.0811, 0.1834, 0.9798], ["O", 0.4252, 0.6697, 0.526], ["O", 0.0859, 0.2316, 0.2445], ["O", 0.0386, 0.6344, 0.2691], ["Zn", 0.4397, 0.7845, 0.0414], ["Zn", 0.8007, 0.6592, 0.014], ["O", 0.3823, 0.0958, 0.8519], ["O", 0.403, 0.2803, 0.3804], ["O", 0.7934, 0.649, 0.8534], ["La", 0.9257, 0.9057, 0.4702], ["Zn", 0.246, 0.9579, 0.2737], ["O", 0.1509, 0.3124, 0.4587], ["O", 0.0485, 0.0644, 0.522], ["O", 0.6425, 0.032, 0.0279], ["O", 0.3091, 0.2064, 0.1142], ["Zn", 0.2963, 0.2599, 0.5088], ["O", 0.1645, 0.5716, 0.4576], ["Zn", 0.2856, 0.6001, 0.5664], ["Zn", 0.0405, 0.6771, 0.6338], ["O", 0.0645, 0.7561, 0.0363], ["Zn", 0.9346, 0.2856, 0.27], ["Zn", 0.1202, 0.7167, 0.3925], ["O", 0.9694, 0.8708, 0.2842], ["Zn", 0.0972, 0.1665, 0.3977], ["O", 0.5624, 0.6095, 0.1942], ["Zn", 0.3541, 0.4869, 0.8771], ["O", 0.3446, 0.7668, 0.745], ["Zn", 0.4346, 0.4075, 0.6617], ["Zn", 0.8845, 0.3045, 0.7906], ["Zn", 0.5448, 0.357, 0.084], ["Zn", 0.0158, 0.3204, 0.0304], ["O", 0.8572, 0.1608, 0.3356], ["O", 0.6124, 0.1151, 0.7434], ["O", 0.5519, 0.4723, 0.4267], ["O", 0.979, 0.0379, 0.787], ["O", 0.1974, 0.9723, 0.7414], ["Zn", 0.3928, 0.4467, 0.3919], ["Zn", 0.3415, 0.9191, 0.7999], ["O", 0.5192, 0.8282, 0.1779], ["O", 0.5386, 0.7053, 0.9373], ["Zn", 0.0605, 0.9039, 0.7762], ["Zn", 0.9975, 0.9744, 0.1676], ["O", 0.4118, 0.9556, 0.6341], ["O", 0.0784, 0.7987, 0.5331], ["O", 0.8431, 0.2103, 0.6368], ["Zn", 0.4388, 0.2523, 0.8608], ["Zn", 0.8903, 0.778, 0.811], ["O", 0.6751, 0.9958, 0.2881], ["Zn", 0.2055, 0.8324, 0.0532], ["Zn", 0.9403, 0.1053, 0.9402], ["Zn", 0.617, 0.4349, 0.8259], ["O", 0.9362, 0.5445, 0.6224], ["O", 0.8718, 0.2994, 0.1156], ["O", 0.7557, 0.7973, 0.4415], ["O", 0.2384, 0.0853, 0.3812], ["Zn", 0.1533, 0.1452, 0.1245], ["O", 0.1768, 0.5838, 0.6908], ["O", 0.8864, 0.5524, 0.0925], ["La", 0.4404, 0.0522, 0.0393], ["Zn", 0.5552, 0.5861, 0.5441], ["O", 0.5406, 0.2305, 0.9876], ["Zn", 0.3123, 0.5663, 0.1033], ["Zn", 0.8121, 0.4181, 0.0208], ["O", 0.941, 0.412, 0.908], ["O", 0.2988, 0.3324, 0.8715], ["Zn", 0.5625, 0.2988, 0.3899], ["Zn", 0.2199, 0.6916, 0.8049], ["O", 0.7017, 0.5889, 0.6012], ["O", 0.7504, 0.3959, 0.7378], ["O", 0.7569, 0.5684, 0.3301], ["O", 0.1424, 0.4283, 0.0841], ["O", 0.5233, 0.8544, 0.4192], ["O", 0.676, 0.2797, 0.4984], ["O", 0.3395, 0.8923, 0.9691], ["O", 0.3945, 0.0288, 0.2308], ["Zn", 0.8133, 0.5452, 0.7318], ["La", 0.6898, 0.7559, 0.263], ["La", 0.3964, 0.717, 0.3098], ["O", 0.6165, 0.3278, 0.2299], ["Zn", 0.6722, 0.2561, 0.6677], ["O", 0.3083, 0.7226, 0.1292], ["Zn", 0.6563, 0.151, 0.908], ["O", 0.8605, 0.8319, 0.6589], ["O", 0.5967, 0.7786, 0.6945], ["O", 0.2483, 0.5906, 0.9335], ["O", 0.1568, 0.9794, 0.1371], ["O", 0.7627, 0.017, 0.5355], ["La", 0.7405, 0.146, 0.1793], ["La", 0.1937, 0.1631, 0.8063], ["O", 0.4794, 0.5253, 0.7753], ["Zn", 0.4729, 0.6845, 0.7761], ["La", 0.0979, 0.427, 0.606], ["Zn", 0.7639, 0.9252, 0.0345], ["Zn", 0.7928, 0.1669, 0.4807], ["Zn", 0.9825, 0.7545, 0.1744], ["Zn", 0.3396, 0.1745, 0.2772], ["Zn", 0.4564, 0.0998, 0.6913], ["Zn", 0.2746, 0.3431, 0.0403], ["O", 0.941, 0.4197, 0.3607]]}, "run_times": ["r²SCAN and HSE06 on the channel's crystal in our DFT code (4 atoms): 11 s on 16 vCPUs (Intel Xeon).", "melt, quench and vibrations of the glass with PET-MAD, 6 runs (126 atoms): 1,980 to 3,028 s each on 4 vCPUs (AMD EPYC).", "r²SCAN relaxation of the glass in our DFT code, 6 runs (126 atoms): 146 to 790 s each on 16 vCPUs (AMD EPYC).", "levels of the glass in our DFT code, once with HSE06 and twice with dielectric-dependent PBE0, 6 runs (126 atoms): 514 to 876 s each on 16 vCPUs (AMD EPYC).", "melt and quench of the insulator on the channel with PET-MAD, 10 runs (303 atoms): 1,223 to 1,751 s each on 16 vCPUs (AMD EPYC).", "r²SCAN relaxation of the stack in our DFT code, 10 runs (393 atoms): 594 to 1,675 s each on 16 vCPUs (Intel Xeon)."]}